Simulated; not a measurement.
{"formula": "Y2HfO5", "space_group": "C2/c", "property": "Bader charges", "method": {"name": "r²SCAN, with Bader's analysis of the density", "program": "our DFT code", "known_error": "In our tests on over 100 crystals, our DFT code's and VASP's mean charges of an element differed by 0.01 e in the median, and by about 0.3 e at most, in perchlorates, where our DFT code's match a calculation with all the electrons."}, "notes": ["A Bader charge is not an oxidation state: in a salt it's usually smaller, and in an alloy it also counts how the atoms share the space.", "Our own script averages the atoms' charges, and gives any maximum of the density on a bond between two like atoms of a non-metal or metalloid to those atoms.", "The values leave out spin–orbit coupling.", "The remaining notes are on the crystal's structure and ground state.", "The gap in r²SCAN is typically 20 to 30% too narrow, by our tests."], "caution": "The crystal's structure or ground state is in some doubt; see the notes after the results.", "structure": {"cell": {"a": 11.781, "b": 5.483, "c": 7.63, "beta": 113.63}, "sites": [["Y", "8f", 0.1397, 0.4939, 0.2527], ["Hf", "4a", 0, 0, 0], ["O", "4e", 0, 0.1773, 0.25], ["O", "8f", 0.0747, 0.3261, 0.9573], ["O", "8f", 0.174, 0.1541, 0.6461]], "relaxed_in": "r²SCAN", "starting_structure": "a calculated one from the Materials Project"}, "values": {"mean_charges_e": {"Y": 2.22, "Hf": 2.71, "O": -1.43}, "mean_basin_volumes_Å3": {"Y": 13.0, "Hf": 10.0, "O": 15.4}}, "ground_state": {"method": "r²SCAN", "program": "our DFT code", "energy_above_hull_meV_per_atom": 65, "magnetic_order": "none"}, "notes_on_the_results": {"notes": ["The remaining notes are on the crystal's structure and ground state.", "Another structure of this formula, one from the Materials Project in space group Pnma, lies 33 meV per atom below the crystal."]}, "run_times": {"this_property": ["Our DFT code, r²SCAN single point with Bader charges (16 atoms, 200 k-points): 10 s on 16 vCPUs (AMD EPYC)."]}}